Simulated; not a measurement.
{"formula": "HfS2", "space_group": "P-3m1", "property": "point defect", "of": {"defect": "O on S's site"}, "method": {"name": "r²SCAN+rVV10 supercell at one k-point, searched from several starting structures in PBEsol, relaxed in VASP, given its energies by single points in our DFT code, corrected for its size, and set against HSE06's band edges, with VASP's changes of energy in a larger supercell of 108 atoms", "program": "VASP 6.6.1 for the supercells' structures, with our DFT code for their energies, our DFT code for the band edges and the permittivity, and pydefect 0.10.1 for the correction", "known_error": "This sort of defect wasn't checked systematically, but donors' levels deeper than 0.1 eV were 0.4 eV from measured ones on average, and anion vacancies' 0.6 eV; formation energies were 0.5 eV off for Schottky and Frenkel pairs, nearly all in halides, and a like calculation of neutral oxygen vacancies was 0.8 eV off; those tests had no larger supercell. All those tests but the oxygen vacancies' had VASP's energies for the supercells, and not our DFT code's. The cells weren't relaxed again in our DFT code, which would usually change the energies only slightly."}, "notes": ["Charges from +2 to −2 were calculated, in a supercell of 54 atoms whose images lie 10.9 Å apart. There, at one mean-value k-point, away from Γ, VASP relaxed 17 defect structures with PBEsol, and then, with r²SCAN+rVV10, the best at each charge that the defect held. A relaxation stops, often at its first step in the second functional, once it is predicted to gain under 4 meV more in the first or 8 meV in the second, and that gain is counted. One that runs out of steps may have up to 50 meV left. The size correction (after Kumagai and Oba) uses a static permittivity of 5 to 36 by axis.", "O₂ is taken as no richer than at 1000 K and 1 bar, and all else is at 0 K.", "An electron that might trap itself beside it wasn't sought. Only the nearest neighbours are listed, so longer bonds may be left out.", "The remaining notes are on the crystal's structure and ground state.", "The gap in r²SCAN+rVV10 is typically 20 to 30% too narrow, by our tests."], "caution": "Some of these results are doubtful; see the notes after them.", "structure": {"cell": {"a": 3.63, "c": 5.88}, "sites": [["Hf", "1a", 0, 0, 0], ["S", "2d", "1/3", "2/3", 0.2445]], "relaxed_in": "r²SCAN+rVV10", "starting_structure": "a calculated one from the Materials Project"}, "values": {"host_band_gap_eV": 1.86, "stable_charges": [0], "transition_levels": [], "formation_energy_with_fermi_level_at_valence_band_top_eV": {"0": 0.73}, "formation_energy_with_fermi_level_in_mid_gap_eV": 0.73, "growth_for_these_energies": {"favours_the_defect": "most", "chemical_potentials_from_elements_at_0_K_eV": {"O": -3.3, "S": -0.15}, "in_equilibrium_with": ["solid HfOS from the Materials Project"]}}, "ground_state": {"method": "r²SCAN+rVV10", "program": "our DFT code", "energy_above_hull_meV_per_atom": 0, "magnetic_order": "none"}, "notes_on_the_results": {"notes": ["Aligned by the mean electrostatic potential, HSE06's valence-band top lies 0.30 eV below r²SCAN+rVV10's, and its conduction-band bottom 0.20 eV above r²SCAN+rVV10's, whose gap is 1.35 eV with the supercell's settings. These values leave out spin–orbit coupling, which hardly changes the ground state's gap. Unless it is said below, a deep level stays put while those edges move, so its depth changes by that edge's shift.", "The formation energies and levels are from single points in our DFT code with r²SCAN+rVV10, at the same k-point, on the structures that VASP relaxed: the perfect cell's and the defect's at charges of +2 and 0. The elements' energies are our DFT code's too, as the chemical potentials are. The structures, the spins, the orbitals that decide which states count and the changes in the larger supercell are VASP's. So are r²SCAN's own gap and band edges above.", "With r²SCAN+rVV10, VASP also relaxed the states that are stable or nearly so in a larger supercell, of 108 atoms whose images lie 13.9 Å apart, and corrected them likewise. That changed their energies by 0.00 eV at 0. The results include those changes, while the structures and any other state's energy are the first cell's. Counting from the valence-band top, the first cell alone gave no level in the gap.", "The defect is neutral at every Fermi level, with no level in the gap.", "At a charge of 0, it has 3 Hf at 2.10 Å, where S had 3 Hf at 2.54 Å, and lies 0.7 Å off the site.", "With the Fermi level at the valence-band top, the formation energy is 2.62 eV at a charge of +2. By these runs that charge is never stable, and in a larger cell the defect may not keep it.", "The remaining notes are on the crystal's structure and ground state.", "Only estimates put some other structures of this formula higher, so one may still be lower. They rest on stored DFT results in our DFT code's r²SCAN, shifted by a fit to the scale of our DFT code's r²SCAN+rVV10. Only the shift depends on structures that a learned potential relaxed."]}, "run_times": {"this_property": ["Our DFT code, r²SCAN single point, 2 runs (3 atoms): 3 s (196 k-points) and 5 s (700 k-points) on 4 vCPUs (AMD EPYC).", "Our DFT code, r²SCAN single point with band energies, 3 runs (3 atoms): from 4 s (320 k-points, bands at 4 k-points) to 6 s (196 k-points, bands at 119 k-points) on 4 vCPUs (AMD EPYC), summing to 15 s.", "Our DFT code, HSE06 single point with band energies (3 atoms, 288 k-points, bands at 4 k-points): 27 s on 16 vCPUs (AMD EPYC).", "Our DFT code, r²SCAN DFPT Γ-point phonons, permittivity and Born charges with their ground state (3 atoms, 288 k-points, 288-point k-mesh for the density and further k-points of its own for the field's response): 22 s on 4 vCPUs (AMD EPYC).", "pydefect, finite-size charge corrections, 19 runs: 2 to 5 s each on 4 vCPUs, summing to 56 s.", "Our DFT code, r²SCAN+rVV10 single point, 3 runs (54 atoms, 1 k-point): from 51 s to 75 s (charged cell) on 4 vCPUs (Intel Xeon), summing to 3.0 min.", "Our DFT code, r²SCAN+rVV10 single point with band energies (3 atoms, 320 k-points, bands at 4 k-points): 9 s on 4 vCPUs (Intel Xeon).", "Its runs, timed or not, include those on the perfect crystal, and any on an element, but not those behind its hull of competing phases."]}}